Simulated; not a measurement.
{"formula": "Mo5Pt3", "space_group": "Cmmm", "property": "optical response and colour of a metal", "method": {"name": "r²SCAN", "program": "dft", "known_error": "In our tests on 21 metals, its reflectance near 633 nm missed the measured one by 4 percentage points in the median, but by 19 to 28 in copper, TiN and AuAl₂, and in an earlier test by 38 in VN."}, "notes": ["The spectrum is that of independent particles, without local fields or spin–orbit coupling. The free electrons' damping isn't calculated, but taken as 0.1 eV. The transitions between bands are smeared by 0.1 eV, and their lifetimes, which would smooth peaks and dips, are left out.", "A reflectance is a flat surface's at normal incidence, and the colour is that of its mirror reflection in daylight. They and ε are means over polarisations. The film is free-standing and has that mean ε, and the sunlight is AM1.5G. The sphere is far smaller than the wavelength, and a value for a range is a mean over photon energy.", "The lowest plasmon is taken as the first energy at which ε₁ rises through zero with an ε₂ under 2, or under 5 if that zero is sharp."], "values": {"unscreened_plasma_energy_of_free_electrons_eV": 4.99, "least_unscreened_plasma_energy_over_polarisations_eV": 4.29, "polarisation_of_plasmon_and_onset": "along b", "lowest_plasmon_eV": null, "interband_onset_eV": null, "reflectance_percent": {"450 nm": 61, "550 nm": 63, "633 nm": 65, "650 nm": 66}, "permittivity_at_633_nm": {"ε1": -6.9, "ε2": 34}, "interband_ε2": {"0.5 eV": 132, "0.75 eV": 91, "1 eV": 67, "1.25 eV": 55, "1.5 eV": 43, "2 eV": 33, "3 eV": 25, "5 eV": 11}, "plasmonic_quality_−ε1/ε2_at_633_nm": 0.21, "colour_CIELAB": {"L*": 84, "a*": 0, "b*": 2, "C*": 2}, "sunlight_absorbed_by_an_opaque_piece_percent": 31, "daylight_through_a_10_nm_film_percent": 13, "width_of_hyperbolic_range_eV": 0.0, "absorption_of_a_small_sphere_in_water_um2_per_um3": {"400 to 700 nm": 9.2, "700 to 1350 nm": 2.9}, "mean_interband_ε2_from_800_to_2500_nm": 72}, "structure": {"cell": {"a": 7.819, "b": 8.036, "c": 3.889}, "sites": [["Mo", "2a", 0, 0, 0], ["Mo", "4e", 0.25, 0.25, 0], ["Mo", "4j", 0, 0.2491, 0.5], ["Pt", "2b", 0.5, 0, 0], ["Pt", "4h", 0.2539, 0, 0.5]], "relaxed_in": "r²SCAN", "starting_structure": "a calculated one from the Alexandria database"}, "ground_state": {"method": "r²SCAN", "program": "dft", "energy_above_hull_meV_per_atom": 63, "magnetic_order": "none"}, "notes_on_the_results": {"notes": ["The free electrons' plasma energy is 4.99 eV (4.3 along a, 5.3 along b and 5.3 along c). The plasmon is given for light polarised along b, where the crystal conducts best. That polarisation's ε₁ first rises through zero at 13.16 eV, but with an ε₂ of 2.0 that is too damped to count as a plasmon. With such a loss a zero counts only if its width is under a fifth of its energy, and this one's width is 10.66 eV. That polarisation has no plasmon up to 24 eV.", "For light polarised along b, the ε₂ of the transitions between bands is already over 1 at 0.3 eV, the lowest energy that is looked at, so no onset is given.", "At 633 nm, depending on the polarisation, it reflects 67% along a, 65% along b and 63% along c, a contrast of 4 points.", "The absorption of a small sphere of it in water has no strong, clear peak between 0.5 and 5 eV, but rises to 42 μm² per μm³ by 5 eV. The sphere's plasmon needs ε₁ near −3.5 and a small ε₂."]}, "run_times": {"this_property": ["r²SCAN single point with independent-particle optics (8 atoms, 512 k-points, 142 bands, k·p interpolation between the k-points): 2.3 min on 4 vCPUs (AMD EPYC)."]}}